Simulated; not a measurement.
{"film": "amorphous In–Ga–Zn oxide (In:Ga:Zn = 2:3:1)", "defect": "an oxygen vacancy", "method": "Plane-wave PAW DFT in VASP 6.6.1, with the potentials In_d, Ga_d_GW, Zn, O and H, at 450 eV, in a periodic amorphous cell of about 72 metal atoms, made self-consistent at the one k-point (¼, ¼, ¼). Each run begins with a rough one in PBEsol, which in a charged cell gives a BRMIX warning, as it starts from neutral atoms. Every run is a single point at a structure that r²SCAN relaxed in our DFT code, in a cell that a learned potential had quenched. A defect's structure is a minimum from a search about one site. It needn't be the lowest there, nor its charge the stable one. The cell has one defect for about 100 O, and a uniform background cancels any charge. Its O are matched to the perfect film's by the least movement, which also names any vacant site, and a distance from the defect is from the nearest of that site and its H. r²SCAN and LAK are meta-GGAs, and HSE06 is a screened hybrid. A hyperfine coupling, as ESR or ENDOR sees it, is between the cell's one unpaired electron and a nucleus, with the atoms at rest, scalar relativity and no spin–orbit coupling. It has an isotropic (Fermi contact) part and a dipolar one, and its principal values include both. The core's polarisation is included for O, and left out for the metals. The nuclear g-factors are 5.586 for ¹H, −0.758 for ¹⁷O, 1.231 for ¹¹⁵In, 1.344 for ⁶⁹Ga and 0.350 for ⁶⁷Zn, from PySCF's table. An atom's spin is that within its own sphere, so the atoms' spins add up to less than one, and H's small sphere holds only about 37% of a neutral H atom's. The spread is the share of the atoms over which the spin lies, by the participation ratio of their spins' sizes. The pattern's standard deviation is that in field of all the ESR lines together, resolved splittings included, from the couplings of all the cell's In, Ga and H, taken as those isotopes, over all directions, at a g of 2 and in a much greater field. It isn't one line's width, and where one nucleus gives most of it, ESR may see separate lines. In, Ga and Zn count as bonded to O within 2.65, 2.35 and 2.5 Å, and to H within 2.45, 2.2 and 2.25, and H to O within 1.3.", "film's_making": "The film is modelled by 8 cubic, periodic and stoichiometric cells of 174 atoms, with no surface and no hydrogen of their own. A learned potential cooled each from a melt, at 10 K/ps from 1,900 to 700 K, at no pressure. r²SCAN relaxed the cells to zero pressure, though a cube keeps a shear stress of about 1 GPa, and aged them: it put a vacancy (neutral, and +2) or a proton at each O, or a hydride beside each metal atom, relaxed, undid that and relaxed again, and kept any form that was over 0.04 eV lower with no O–O or metal–metal bond. A wider search can still find lower ones. A sputtered or ALD film isn't made so, and its structure may differ.", "known_errors": "Such a form is almost never the stable one, and many sites have none. Of about 2,100, 99% lay over the mean of the two neighbouring charges in HSE06, and a neutral H atom by 1.7 to 3.2 eV. In eight small radicals in r²SCAN, each element's largest principal values were on average within 3% of those of PySCF with all electrons. In another, whose spin lies in a p orbital of O, r²SCAN's isotropic part there was 50% too large, and HSE06's 4%. At a Zn with spin in its d shell, the core's term that is left out can exceed the isotropic coupling. In six defects' cells in r²SCAN, four k-points moved the largest isotropic coupling by at most 3%, though in three the gap closed, so a larger cell, which wasn't tried, might not hold the electron so. LAK's and HSE06's values are at r²SCAN's structure, and would differ at their own. No second code has repeated a film.", "lab_check": "Against the largest principal values at ten nuclei, of interstitial Zn in ZnSe, H in CaF₂, muonium in MgO and the radicals ZnH, GaO and InO, HSE06's median miss was 5%, with eight within 30%, which passes our bars of 15% and three quarters. r²SCAN's was 5%, and LAK's 6%. But the only Ga and In among them, in GaO and InO, were 46 and 68% too small in HSE06, 30 and 44% in r²SCAN, and 10 and 12% in LAK. We found no measured coupling of a vacancy, or in a film.", "series": "Hyperfine couplings: oxygen vacancies in amorphous In–Ga–Zn oxide (In:Ga:Zn = 2:3:1)", "cell": {"name": "cell 6, site 103", "atoms_with_no_defect": "In24 Ga36 Zn12 O102", "side_Å": 13.13, "film's_density_g/cm³": 5.81}, "charge": "+1", "metals_about_the_vacant_site_in_the_perfect_film": "InGa2", "atoms_within_4_Å_of_the_defect_or_described_below,_by_their_numbers_in_this_cell,_xyz_in_Å": "the vacant site: 0.00 0.00 0.00; Ga 24: 0.10 1.55 0.96; In 1: -1.01 0.41 -1.64; O 94: 0.08 -1.38 -1.66; Ga 49: 0.18 -2.18 0.01; O 105: -1.07 0.86 2.28; O 118: -2.81 0.04 0.19; O 85: 1.96 -1.99 0.47; O 81: -1.03 -2.23 1.50; O 158: 1.65 1.44 1.94; Zn 66: -2.21 -0.72 1.83; In 8: 2.81 -0.30 1.46; O 138: 0.14 3.22 0.21; O 98: -2.16 2.09 -1.29; O 141: 1.44 -0.95 3.04; O 80: -0.14 1.60 -3.21; O 126: -2.61 -0.67 -2.45; O 101: 2.35 -0.09 -3.01; Zn 65: 0.58 0.73 3.71; O 152: -0.61 -3.77 -0.52; Ga 30: -3.64 -1.07 -1.01; In 19: 1.37 -1.91 -3.37; Ga 40: -0.79 4.65 1.00", "about_this_form": ["The perfect film here is a lower form of the cell, to which the search for this defect led."], "electrons": "one more than O²⁻, OH⁻, H⁻ and H₂ need", "spin's_spread": {"r²SCAN": 0.047, "LAK": 0.047, "HSE06": 0.042}, "atom_with_the_most_spin_in_its_sphere": {"r²SCAN": "Ga 24", "LAK": "Ga 24", "HSE06": "Ga 24"}, "nuclei,_which_are_any_H_and_the_atoms_with_the_most_spin_or_contact_density": [{"nucleus": "⁶⁹Ga of atom 24", "neighbours": "O at 1.83, 1.84 and 1.90 Å; nearest metal Zn at 2.91 Å", "from_the_defect_Å": 1.83, "in_the_perfect_film": "O at 1.82, 1.86, 1.86 and 1.89 Å; nearest metal Zn at 2.83 Å", "moved_from_there_Å": 0.14, "spin_in_s,_p_and_d": {"r²SCAN": "0.067 0.095 0.012", "LAK": "0.069 0.094 0.011", "HSE06": "0.069 0.097 0.014"}, "isotropic_coupling_MHz": {"r²SCAN": 1272, "LAK": 1313, "HSE06": 1282}, "principal_values_MHz": {"r²SCAN": [1204, 1210, 1401], "LAK": [1241, 1246, 1452], "HSE06": [1213, 1218, 1414]}}, {"nucleus": "¹¹⁵In of atom 1", "neighbours": "O at 2.07, 2.09, 2.09, 2.16 and 2.59 Å; nearest metal Ga at 3.04 Å", "from_the_defect_Å": 1.97, "in_the_perfect_film": "O at 2.07, 2.08, 2.09, 2.14 and 2.18 Å; nearest metal Ga at 3.09 Å", "moved_from_there_Å": 0.28, "spin_in_s,_p_and_d": {"r²SCAN": "0.026 0.034 0.016", "LAK": "0.025 0.036 0.015", "HSE06": "0.031 0.036 0.016"}, "isotropic_coupling_MHz": {"r²SCAN": 773, "LAK": 700, "HSE06": 835}, "principal_values_MHz": {"r²SCAN": [726, 735, 860], "LAK": [651, 657, 792], "HSE06": [785, 791, 929]}}, {"nucleus": "¹⁷O of atom 94", "neighbours_(and_how_many_O_each_metal_has)": "Ga at 1.85 Å (4 O), In at 2.09 Å (5 O), In at 2.21 Å (5 O)", "from_the_defect_Å": 2.16, "in_the_perfect_film": "Ga at 2.04 Å (5 O), In at 2.13 Å (5 O), Ga at 2.17 Å (5 O), In at 2.18 Å (5 O)", "moved_from_there_Å": 0.53, "spin_in_s,_p_and_d": {"r²SCAN": "0.006 0.060 0.000", "LAK": "0.006 0.064 0.000", "HSE06": "0.007 0.058 0.000"}, "isotropic_coupling_MHz": {"r²SCAN": -54.1, "LAK": -54.5, "HSE06": -54.7}, "principal_values_MHz": {"r²SCAN": [-42.1, -42.3, -77.9], "LAK": [-42.7, -43.0, -77.7], "HSE06": [-42.7, -42.9, -78.4]}}, {"nucleus": "¹⁷O of atom 138", "neighbours_(and_how_many_O_each_metal_has)": "Ga at 1.83 Å (3 O), Ga at 1.88 Å (4 O), In at 2.47 Å (6 O)", "from_the_defect_Å": 3.23, "in_the_perfect_film": "Ga at 1.82 Å (4 O), Ga at 1.88 Å (4 O), In at 2.54 Å (6 O)", "moved_from_there_Å": 0.13, "spin_in_s,_p_and_d": {"r²SCAN": "0.005 0.050 0.000", "LAK": "0.005 0.053 0.000", "HSE06": "0.005 0.048 0.000"}, "isotropic_coupling_MHz": {"r²SCAN": -46.4, "LAK": -49.4, "HSE06": -45.4}, "principal_values_MHz": {"r²SCAN": [-36.1, -36.3, -66.8], "LAK": [-39.1, -39.6, -69.6], "HSE06": [-35.3, -35.5, -65.3]}}, {"nucleus": "⁶⁹Ga of atom 40", "neighbours": "O at 1.82, 1.84, 1.88 and 2.00 Å; nearest metal Ga at 3.01 Å", "from_the_defect_Å": 4.82, "in_the_perfect_film": "O at 1.82, 1.85, 1.88 and 1.99 Å; nearest metal Ga at 3.04 Å", "moved_from_there_Å": 0.04, "spin_in_s,_p_and_d": {"r²SCAN": "0.003 0.003 0.001", "LAK": "0.003 0.003 0.001", "HSE06": "0.003 0.003 0.001"}, "isotropic_coupling_MHz": {"r²SCAN": 56.3, "LAK": 53.3, "HSE06": 48.4}, "principal_values_MHz": {"r²SCAN": [53.8, 54.1, 61.0], "LAK": [50.6, 50.8, 58.5], "HSE06": [46.0, 46.2, 52.9]}}, {"nucleus": "¹¹⁵In of atom 19", "neighbours": "O at 2.05, 2.10, 2.12, 2.13 and 2.21 Å; nearest metal Ga at 3.04 Å", "from_the_defect_Å": 4.11, "in_the_perfect_film": "O at 2.04, 2.11, 2.11, 2.13 and 2.13 Å; nearest metal Ga at 3.03 Å", "moved_from_there_Å": 0.13, "spin_in_s,_p_and_d": {"r²SCAN": "0.002 0.002 0.001", "LAK": "0.002 0.002 0.001", "HSE06": "0.002 0.002 0.001"}, "isotropic_coupling_MHz": {"r²SCAN": 55.3, "LAK": 43.4, "HSE06": 50.8}, "principal_values_MHz": {"r²SCAN": [52.4, 53.4, 60.1], "LAK": [40.6, 41.5, 48.2], "HSE06": [47.9, 48.7, 55.7]}}], "ESR_pattern's_standard_deviation_mT": {"whole": {"r²SCAN": 94.8, "LAK": 89.5, "HSE06": 100.3}, "without_the_nucleus_that_adds_most": {"r²SCAN": 51.5, "LAK": 52.9, "HSE06": 51.8}}, "run_times": ["r²SCAN single point with spin, and hyperfine couplings, in VASP (173 atoms): 2,077 s on 16 vCPUs (Intel Xeon).", "LAK single point with spin, and hyperfine couplings, in VASP (173 atoms): 2,638 s on 16 vCPUs (AMD EPYC).", "HSE06 single point with spin, and hyperfine couplings, in VASP (173 atoms): 4,644 s on 32 vCPUs (AMD EPYC)."]}